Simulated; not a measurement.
{"formula": "TaHS", "space_group": "P-3m1", "property": "electric field gradients and quadrupole couplings", "method": {"name": "r²SCAN+rVV10", "program": "dft", "known_error": "In our tests on 74 crystals, 83 quadrupole couplings of various elements lay typically 10% from the measured ones, and within 25% four times in five, though small ones can be far off."}, "notes": ["The gradients are for atoms at rest. Vzz is the tensor's principal value of largest size. A coupling is the size of eQVzz/h, for the isotope's tabulated quadrupole moment Q (Stone, IAEA, INDC(NDS)-0833, 2021).", "Spin–orbit coupling is left out, which can move the gradients at and beside Ta. In our tests it moved some heavy elements' by next to nothing, and Bi's in Bi₂Se₃ by over half.", "Our tests had no ²H."], "caution": "Some of these results are doubtful; see the notes after them.", "values": {"sites": {"Ta": {"Vzz_1e21_V_per_m2": -7.84, "asymmetry": 0.0, "isotope": "181Ta", "quadrupole_coupling_size_MHz": 601, "highest_NQR_line_MHz": 129}, "H": {"Vzz_1e21_V_per_m2": -0.86, "asymmetry": 0.0, "isotope": "2H", "quadrupole_coupling_size_MHz": 0.059, "highest_NQR_line_MHz": 0.044}, "S": {"Vzz_1e21_V_per_m2": -2.75, "asymmetry": 0.0, "Vzz_axis": "along c", "isotope": "33S", "quadrupole_coupling_size_MHz": 4.62, "highest_NQR_line_MHz": 2.31}}}, "structure": {"cell": {"a": 3.229, "c": 8.979}, "sites": [["Ta", "2d", "1/3", "2/3", 0.1467], ["H", "2c", 0, 0, 0.1014], ["S", "2d", "1/3", "2/3", 0.6752]], "relaxed_in": "r²SCAN+rVV10", "starting_structure": "a calculated one from the Alexandria database"}, "ground_state": {"method": "r²SCAN+rVV10", "program": "dft", "energy_above_hull_meV_per_atom": 0, "magnetic_order": "none"}, "notes_on_the_results": {"notes": ["By Löwdin's projections, S's p orbital along the axis of Vzz holds 1.53 electrons, and the two across it 1.43 each on average. These counts move charge from anions to cations, so they compare only between sites with like neighbours, and to about 0.03 electron. In our tests an imbalance of under 0.2 electron followed the gradient poorly.", "At Ta and H, a coarser mesh of k-points may change the gradient by up to a quarter, or by 0.04 × 10²¹ V/m² where it is small.", "The remaining notes are on the crystal's structure and ground state.", "The ground state's bands, in r²SCAN+rVV10, touch or overlap only slightly, and that functional can close a real gap."]}, "run_times": {"this_property": ["r²SCAN+rVV10 single point with electric field gradients, 2 runs (6 atoms): 8 s (2,800 k-points) and 14 s (5,625 k-points) on 16 vCPUs (Intel Xeon).", "r²SCAN+rVV10 single point (6 atoms, 1,125 k-points): 14 s on 4 vCPUs (Intel Xeon).", "Together these used 6.8 vCPU-minutes."]}}